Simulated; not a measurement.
{"formula": "YAgSnCl6", "space_group": "P-31c", "property": "orbital make-up of the electronic states", "method": {"name": "r²SCAN+rVV10, with Löwdin's projections of the states", "program": "our DFT code", "known_error": "In our tests on 61 crystals, our DFT code and VASP agreed within 0.05 eV on a centre and 1 point on a share nine times in ten, but another choice of orbitals often changes a share by 10 to 60% of itself, and typically moves a centre by 0.1 eV, or by 0.3 for an early metal's d and 0.7 for a metal's p."}, "notes": ["Our DFT code projects the states on free atoms' orbitals, made orthogonal by Löwdin's method, and our own script averages over energy, so counts and shares are approximate.", "A shell's centre is the mean energy of the middle 80% of its filled states, over all its element's atoms, and its marks are the means around their 10% and 90% points. Its count includes its share of the bonds, so a formally empty shell has one too.", "Energies are from the valence-band top, and states are counted down to −12 eV, or −17 for Y 4d, Sn 5s, Sn 5p and Cl 3p. A shell may have gaps between its marks, so its centre is a mean and needn't be a level. Weight in a distant band can pull a mark far out, and the centre too.", "The shares of the highest filled and the lowest empty state are means over any states that are degenerate with them. Those within 0.3 eV can differ, since a flatter band nearby can outweigh that state.", "The rest of the states lies in shells that aren't named, such as most elements' outer s, or in no orbital, as between the atoms. Most metals' empty p shells aren't projected on, so their neighbours' counts and shares take in part of that weight.", "The d shell of Y is wide enough to take in part of the neighbours' states, so its weight in the filled states can be too high.", "These states are calculated without spin–orbit coupling, which would split Sn 5p.", "The remaining notes are on the crystal's structure and ground state.", "r²SCAN+rVV10 puts Cu's and Ag's filled d levels too high, so such a compound's gap is typically 1 to 2 eV too narrow, and can close."], "structure": {"cell": {"a": 6.776, "c": 12.376}, "sites": [["Ag", "2c", "1/3", "2/3", 0.25], ["Y", "2d", "2/3", "1/3", 0.25], ["Sn", "2b", 0, 0, 0], ["Cl", "12i", 0.0096, 0.3526, 0.627]], "relaxed_in": "r²SCAN+rVV10", "starting_structure": "a calculated one from the Alexandria database"}, "values": {"filled_shells": {"Ag 4d": {"electrons_per_atom": 9.9, "centre_eV": -1.92, "lower_mark_eV": -3.7, "upper_mark_eV": -0.6}, "Y 4d": {"electrons_per_atom": 1.6, "centre_eV": null, "lower_mark_eV": null, "upper_mark_eV": -2.0}, "Sn 5s": {"electrons_per_atom": 2.0, "centre_eV": -4.82, "lower_mark_eV": -7.5, "upper_mark_eV": -0.5}, "Sn 5p": {"electrons_per_atom": 1.2, "centre_eV": null, "lower_mark_eV": null, "upper_mark_eV": -2.3}, "Cl 3p": {"electrons_per_atom": 5.5, "centre_eV": -2.97, "lower_mark_eV": -4.3, "upper_mark_eV": -1.4}}, "shares_within_0.3_eV_of_the_valence_band_top_percent": {"Cl 3p": 50, "Ag 4d": 31, "Sn 5s": 14, "Y 4d": 2, "Sn 5p": 1, "the rest": 2}, "shares_within_0.3_eV_of_the_conduction_band_bottom_percent": {"Sn 5p": 46, "Y 4d": 34, "Cl 3p": 6, "the rest": 14}, "shares_of_the_highest_filled_state_percent": {"Cl 3p": 53, "Ag 4d": 29, "Sn 5s": 15, "Y 4d": 1, "the rest": 1}, "shares_of_the_lowest_empty_state_percent": {"Sn 5p": 50, "Y 4d": 31, "Cl 3p": 4, "the rest": 15}}, "ground_state": {"method": "r²SCAN+rVV10", "program": "our DFT code", "energy_above_hull_meV_per_atom": 37, "magnetic_order": "none"}, "notes_on_the_results": {"notes": ["Part of Y 4d lies far down, among the s bands, which pull its lower mark down to −15.1 eV, and can pull its centre too, which comes out at −4.96 eV, so neither is given as a value.", "Part of Sn 5p lies far down, among the s bands, which pull its lower mark down to −15.1 eV, and can pull its centre too, which comes out at −5.54 eV, so neither is given as a value."]}, "run_times": {"this_property": ["Our DFT code, r²SCAN+rVV10 single point with density of states (18 atoms, 75 k-points, 500-point k-mesh for the density of states): 38 s on 16 vCPUs (Intel Xeon)."]}}